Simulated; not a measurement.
{"formula": "SrNiP2", "space_group": "Cmcm", "property": "relaxed structure and formation energy", "method": {"name": "r²SCAN", "program": "dft", "known_error": "On compounds other than oxides and halides in our tests, it missed measured formation enthalpies by 0.06 eV per atom and volumes by 1.6% on average. Its competing phases and elements may have used any of our builds. Put on one zero, their energies agreed within 0.13 meV per atom in nine of ten, but about one magnetic run in fifty ended in another state."}, "notes": ["A learned potential took the relaxation's first steps, and DFT finished it. No distortion of lower symmetry was looked for, except any that an order of spins or orbitals brings, so the crystal may be unstable against one.", "The hull is built from a list of measured and predicted phases of these elements, in the same method. Most of those were relaxed by a learned potential and then loosely by DFT, which in a few left the potential's cell as it was.", "In our tests the cohesive energies of 22 transition metals missed by 0.4 eV per atom on average, and a compound carries its elements' errors in proportion.", "The states at the Fermi level are averaged over about 0.1 eV.", "A label such as P1 counts that element's sites, in the structure's order.", "The formation energy is relative to fcc Sr (ferromagnetic in r²SCAN, unlike the real metal; the moments lower that metal by about 8 meV per Sr atom), ferromagnetic fcc Ni and black P (measured enthalpies usually start from red P or else from white P, which lies higher).", "Our list of phases has no other structure of this formula, so none was compared."], "structure": {"cell": {"a": 4.302, "b": 15.73, "c": 4.144}, "sites": [["Sr", "4c", 0, 0.1047, 0.25], ["Ni", "4c", 0, 0.3127, 0.25], ["P", "4c", 0, 0.4605, 0.25], ["P", "4c", 0, 0.7503, 0.25]], "relaxed_in": "r²SCAN", "before_relaxation": {"source": "a calculated one from the Alexandria database", "space_group": "Cmcm", "cell": {"a": 4.294, "b": 15.716, "c": 4.216}, "sites": [["Sr", "4c", 0, 0.1052, 0.25], ["Ni", "4c", 0, 0.3139, 0.25], ["P", "4c", 0, 0.4631, 0.25], ["P", "4c", 0, 0.7496, 0.25]]}}, "values": {"formation_energy_eV_per_atom": -0.857, "energy_above_hull_meV_per_atom": 55, "cohesive_energy_eV_per_atom": 4.16, "band_gap_eV": 0.0, "states_at_fermi_level_per_eV_per_atom": 0.33, "unenhanced_sommerfeld_coefficient_mJ_per_K2_per_mol_of_atoms": 0.79, "density_g_per_cm3": 4.93, "volume_Å3_per_atom": 17.53, "magnetic_order": "none", "dimensions_of_bonding": 3, "is_polar": false, "nearest_neighbours_Å": {"Ni–P": 2.3, "Sr–P": 3.08}, "neighbours": {"Sr": "10 P at 3.08 to 3.16 Å", "Ni": "5 P (2 at 2.30, 1 at 2.32 and 2 at 2.36 Å) [distorted NiP₅ square pyramid]", "P1": "1 Ni at 2.32 Å, 2 P at 2.42 Å and 6 Sr (2 at 3.13 and 4 at 3.16 Å)", "P2": "4 Ni (2 at 2.30 and 2 at 2.36 Å) and 4 Sr (2 at 3.08 and 2 at 3.14 Å)"}, "shortest_distances_of_other_pairs_Å": {"Sr–Ni": 3.26, "Ni–Ni": 3.58, "Sr–Sr": 3.89}, "lowest_mixture_of_other_formulas": [{"formula": "Sr3P4", "space_group": "Fdd2", "share_of_atoms": 0.455, "formation_energy_eV_per_atom": -1.147, "structure_is_from": "the Materials Project"}, {"formula": "SrNi9P5", "space_group": "P6_3/mmc", "share_of_atoms": 0.3, "formation_energy_eV_per_atom": -0.701, "structure_is_from": "the Materials Project"}, {"formula": "SrNi2P4", "space_group": "Fddd", "share_of_atoms": 0.245, "formation_energy_eV_per_atom": -0.732, "structure_is_from": "the Materials Project"}], "energy_above_that_mixture_meV_per_atom": 55}, "notes_on_the_results": {"notes": ["Through its 10 P, Sr shares faces with 6 Sr and 5 Ni, edges with 8 Sr, and corners with 4 Sr and 6 Ni. Through its 5 P, Ni shares faces with 5 Sr, edges with 4 Ni, and corners with 6 Sr and 4 Ni (Ni–P–Ni 129 to 131°).", "The relaxed crystal is itself among the listed phases, one from Alexandria.", "No lower state came from starting with parallel or opposed spins."]}, "run_times": {"relaxation_and_ground_state": ["The learned potential PET-OMat, first guess at the structure, which DFT may not use (8 atoms): 7 s on 4 vCPUs (AMD EPYC).", "r²SCAN single point, 8 runs (8 atoms): from 8 s (288 k-points, light settings) to 17 s (280 k-points, spin-polarised, light settings) on 4 vCPUs (AMD EPYC), summing to 1.7 min.", "r²SCAN single point, 4 runs (16 atoms, spin-polarised, light settings): from 10 s (144 k-points) to 14 s (140 k-points) on 16 vCPUs, summing to 49 s.", "r²SCAN relaxation, 2 runs (8 atoms, 6 steps): 10 s (270 k-points) and 14 s (672 k-points) on 16 vCPUs (AMD EPYC).", "r²SCAN single point with band energies (8 atoms, 320 k-points, bands at 286 k-points): 9 s on 16 vCPUs (AMD EPYC).", "Together these used 29 vCPU-minutes."]}}